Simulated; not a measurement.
{"formula": "LiNdGeO4", "space_group": "Pbcn", "property": "relaxed structure and formation energy", "method": {"name": "r²SCAN", "program": "our DFT code", "known_error": "On compounds of trivalent lanthanides with 4f in the core in our tests, it missed measured volumes by 1.5% and five formation enthalpies by 0.1 eV per atom on average. Its competing phases and elements may have used any of our builds. Put on one zero, their energies agreed within 0.13 meV per atom in nine of ten, but about one magnetic run in fifty ended in another state."}, "notes": ["A learned potential took the relaxation's first steps, and DFT finished it. No distortion of lower symmetry was looked for, except any that an order of spins or orbitals brings, so the crystal may be unstable against one.", "The hull is built from a list of measured and predicted phases of these elements, in the same method. Most of those were relaxed by a learned potential and then loosely by DFT, which in a few left the potential's cell as it was.", "A label such as O1 counts that element's sites, in the structure's order.", "The formation energy is relative to bcc Li, double hcp Nd, diamond Ge and O₂ molecules.", "Our list of phases has no other structure of this formula, so none was compared.", "Nd is calculated as trivalent, with its 4f electrons held in the core, so their moment and levels are left out. Its PAW file is pslibrary's, regenerated with an added f projector that was set by agreement with VASP.", "Holding 4f in the core leaves false steps in formation energy from one lanthanide to the next. In our tests against measurement, and relative to La₂O₃, the sesquioxides in plain r²SCAN are bound too weakly by 0.4 eV for each Pr, 0.25 for Nd and 0.1 for Sm, and too strongly by up to 0.1 for Tb to Er and 0.2 for Tm. Gd's and Lu's, with 4f in the valence, are 0.15 and 0.2 too weak on that scale. The steps are smaller in alloys. The energy above the hull mostly cancels these steps. A frozen 4f shell overstates the lanthanides' contraction. In our r²SCAN tests against measured cells, insulators' volumes were typically 2% too large with Pr or Nd and 1 to 2% too small with Dy to Tm, against 0.5% too large with Y, La or Lu.", "The gap in r²SCAN is usually too narrow, but the 4f levels that are left out, above all Pr's and Tb's, can really lie inside a wide gap, and make the real one narrower still."], "structure": {"cell": {"a": 5.105, "b": 11.95, "c": 5.403}, "sites": [["Li", "4c", 0, 0.2334, 0.25], ["Nd", "4c", 0, 0.887, 0.25], ["Ge", "4c", 0, 0.611, 0.25], ["O", "8d", 0.1755, 0.2973, 0.5473], ["O", "8d", 0.2506, 0.0431, 0.4136]], "relaxed_in": "r²SCAN", "before_relaxation": {"source": "a measured one from the Crystallography Open Database", "space_group": "Pbcn", "cell": {"a": 5.096, "b": 11.923, "c": 5.399}, "sites": [["Li", "4c", 0, 0.233, 0.25], ["Nd", "4c", 0, 0.8877, 0.25], ["Ge", "4c", 0, 0.6109, 0.25], ["O", "8d", 0.175, 0.2979, 0.548], ["O", "8d", 0.25, 0.0431, 0.414]]}}, "values": {"formation_energy_eV_per_atom": -2.683, "energy_above_hull_meV_per_atom": 0, "band_gap_eV": 5.02, "gap_is_direct": true, "least_direct_gap_eV": 5.02, "density_g_per_cm3": 5.8, "volume_Å3_per_atom": 11.77, "magnetic_order_without_4f_moments": "none", "dimensions_of_bonding": 3, "is_polar": false, "nearest_neighbours_Å": {"Ge–O": 1.75, "Li–O": 1.99, "Nd–O": 2.37}, "neighbours": {"Li": "6 O (2 at 1.99, 2 at 2.02 and 2 at 2.75 Å)", "Nd": "8 O at 2.37 to 2.62 Å [NdO₈ triangular dodecahedron]", "Ge": "4 O (2 at 1.75 and 2 at 1.79 Å) [GeO₄ tetrahedron, angles 103 to 125°]", "O1": "1 Ge at 1.79 Å, 2 Li at 1.99 and 2.02 Å and 2 Nd at 2.54 and 2.62 Å", "O2": "1 Ge at 1.75 Å, 2 Nd at 2.37 and 2.43 Å and 1 Li at 2.75 Å"}, "shortest_distances_of_other_pairs_Å": {"Li–Ge": 2.94, "Li–Nd": 3.06, "Nd–Ge": 3.3, "Li–Li": 3.74, "Ge–Ge": 3.79, "Nd–Nd": 3.82}, "lowest_mixture_of_other_formulas": [{"formula": "Nd2GeO5", "space_group": "P2_1/c", "share_of_atoms": 0.571, "formation_energy_eV_per_atom": -3.074, "structure_is_from": "the Materials Project"}, {"formula": "Li2GeO3", "space_group": "C2/c", "share_of_atoms": 0.429, "formation_energy_eV_per_atom": -2.133, "structure_is_by_analogy": true}], "energy_above_that_mixture_meV_per_atom": -12}, "measured": ["Measured at an unlisted temperature: a = 5.096 Å, b = 11.923 Å and c = 5.399 Å (Doklady Akademii Nauk SSSR 250, 357, 1980; COD 1530409). The relaxed volume is 0.5% larger. In the measured cell, the relaxed fractional coordinates put every atom within 0.01 Å of its measured place.", "Measured: volume 11.72 Å³/atom (diffraction)."], "notes_on_the_results": {"notes": ["Through its 6 O, Li shares faces with 2 Nd, edges with 3 Nd and 2 Ge, and corners with 4 Li (Li–O–Li 137°) and 2 Ge. Through its 8 O, Nd shares faces with 2 Li, edges with 3 Li, 2 Nd and 1 Ge, and corners with 4 Nd and 6 Ge. Through its 4 O, Ge shares edges with 2 Li and 1 Nd, and corners with 2 Li and 6 Nd.", "The Li₂GeO₃ in the mixture lies 5 meV per atom below a measured form, which is in space group Cmc2_1 (COD 8103600).", "The relaxed crystal is itself among the listed phases, one from the Materials Project, and the Materials Project or the COD lists a sample in its space group.", "No moments survive from a start with parallel spins.", "The band gap is direct, at Γ."]}, "run_times": {"relaxation_and_ground_state": ["The learned potential PET-OMat, first guess at the structure, which DFT may not use (28 atoms): 11 s on 4 vCPUs (AMD EPYC).", "Our DFT code, r²SCAN single point (28 atoms, 36 k-points, spin-polarised): 25 s on 4 vCPUs (AMD EPYC).", "Our DFT code, r²SCAN single point (28 atoms, 120 k-points): 12 s on 16 vCPUs (AMD EPYC).", "Our DFT code, r²SCAN relaxation (28 atoms, 36 k-points, 5 steps): 13 s on 16 vCPUs (AMD EPYC).", "Our DFT code, r²SCAN single point with band energies (28 atoms, 36 k-points, bands at 70 k-points): 14 s on 16 vCPUs (AMD EPYC).", "Our DFT code, r²SCAN single point with band energies (28 atoms, 36 k-points, bands at 4 k-points): 19 s on 4 vCPUs (AMD EPYC).", "Together these used 14 vCPU-minutes."]}}